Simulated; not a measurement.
{"series": "Ions by the loss of Cp from MoCpClₙ, in the gas", "what_changes": "the number of Cl ligands, n", "about": "These values are gathered from the members' own records, and the series may have further members that aren't given here. A pair of members is compared in the methods that have both. The methods disagree on it if two put it in opposite orders, each by more than any stated margin, and it's otherwise too close to tell if one is within that margin. Signs are counted likewise. A percentage is null where the mean size is within the margin. Agreement between methods doesn't show that they're right.", "quantities": [{"quantity": "the threshold at 0 K of dissociative attachment, with the electron on what is lost, in eV", "methods_and_checks": ["A threshold is the least energy that an electron has to bring for the parts at rest, with no barrier or resonance calculated, and a negative one means that the step gives out energy. Single points in PySCF, in a triple-zeta basis with diffuse functions (quadruple zeta for CCSD(T)), on ωB97X-D3(BJ) structures, with a shared spin–orbit shift and, unless the value is vertical, zero-point energy. A member may never have been made. Each ion has the lowest form that any start reached. Other isomers weren't searched for, and may lie lower. Thresholds of attachment aren't checked against measurements."], "members": [{"member": "e⁻ + MoCp → Mo + Cp⁻", "ωB97M-V": 0.59, "PBE0-D3(BJ)": 0.47, "r²SCAN-D4": 0.41, "B2GP-PLYP-D3(BJ)": 0.65, "CCSD(T)": 0.54}, {"member": "e⁻ + MoCpCl → MoCl + Cp⁻", "ωB97M-V": 2.05, "PBE0-D3(BJ)": 2.0, "r²SCAN-D4": 1.91, "B2GP-PLYP-D3(BJ)": 2.29, "CCSD(T)": 2.22}, {"member": "e⁻ + MoCpCl2 → MoCl2 + Cp⁻", "ωB97M-V": 2.01, "PBE0-D3(BJ)": 2.01, "r²SCAN-D4": 1.98, "B2GP-PLYP-D3(BJ)": 2.12, "CCSD(T)": 2.14}], "agreement": {"margin": 0.05, "all methods": {"on_each_member's_sign": {"agree": 3, "disagree": 0}, "on_each_pair's_order": {"agree": 2, "disagree": 1}}, "PBE0-D3(BJ) against ωB97M-V": {"on_each_member's_sign": {"agree": 3, "disagree": 0}, "on_each_pair's_order": {"agree": 2, "disagree": 0, "too_close_to_tell": 1}, "mean_difference": -0.0567, "mean_absolute_difference_as_percent_of_the_mean_size": 3.7, "mean_absolute_difference_in_changes_between_members_as_percent_of_their_mean_size": 8.2}, "r²SCAN-D4 against ωB97M-V": {"on_each_member's_sign": {"agree": 3, "disagree": 0}, "on_each_pair's_order": {"agree": 2, "disagree": 0, "too_close_to_tell": 1}, "mean_difference": -0.117, "mean_absolute_difference_as_percent_of_the_mean_size": 7.5, "mean_absolute_difference_in_changes_between_members_as_percent_of_their_mean_size": 10.3}, "B2GP-PLYP-D3(BJ) against ωB97M-V": {"on_each_member's_sign": {"agree": 3, "disagree": 0}, "on_each_pair's_order": {"agree": 2, "disagree": 0, "too_close_to_tell": 1}, "mean_difference": 0.137, "mean_absolute_difference_as_percent_of_the_mean_size": 8.8, "mean_absolute_difference_in_changes_between_members_as_percent_of_their_mean_size": 12.3}, "CCSD(T) against ωB97M-V": {"on_each_member's_sign": {"agree": 3, "disagree": 0}, "on_each_pair's_order": {"agree": 2, "disagree": 0, "too_close_to_tell": 1}, "mean_difference": 0.0833, "mean_absolute_difference_as_percent_of_the_mean_size": 7.5, "mean_absolute_difference_in_changes_between_members_as_percent_of_their_mean_size": 15.1}}}, {"quantity": "the threshold at 0 K of dissociative ionisation, in eV", "methods_and_checks": ["A threshold is the least energy that an electron has to bring for the parts at rest, with no barrier or resonance calculated, and a negative one means that the step gives out energy. Single points in PySCF, in a triple-zeta basis with diffuse functions (quadruple zeta for CCSD(T)), on ωB97X-D3(BJ) structures, with a shared spin–orbit shift and, unless the value is vertical, zero-point energy. A member may never have been made. Each ion has the lowest form that any start reached. Other isomers weren't searched for, and may lie lower. The check that follows covers only the members that are marked as within it. On 16 measured thresholds of dissociative ionisation (of halomethanes, three hydrides and three carbonyls), ωB97M-V is off by a mean of 0.25 eV (2.1%), which passes the limit of 3% that was set beforehand, as do its trends."], "members": [{"member": "e⁻ + MoCp → Mo⁺ + Cp + 2 e⁻", "ωB97M-V": 9.29, "PBE0-D3(BJ)": 9.4, "r²SCAN-D4": 9.57, "B2GP-PLYP-D3(BJ)": 9.45, "CCSD(T)": 9.44}, {"member": "e⁻ + MoCpCl → MoCl⁺ + Cp + 2 e⁻", "ωB97M-V": 11.83, "PBE0-D3(BJ)": 11.87, "r²SCAN-D4": 11.91, "B2GP-PLYP-D3(BJ)": 12.16, "CCSD(T)": 12.18}, {"member": "e⁻ + MoCpCl2 → MoCl2⁺ + Cp + 2 e⁻", "ωB97M-V": 12.49, "PBE0-D3(BJ)": 12.38, "r²SCAN-D4": 12.19, "B2GP-PLYP-D3(BJ)": 12.52, "CCSD(T)": 12.57}], "agreement": {"margin": 0.05, "all methods": {"on_each_member's_sign": {"agree": 3, "disagree": 0}, "on_each_pair's_order": {"agree": 3, "disagree": 0}}, "PBE0-D3(BJ) against ωB97M-V": {"on_each_member's_sign": {"agree": 3, "disagree": 0}, "on_each_pair's_order": {"agree": 3, "disagree": 0}, "mean_difference": 0.0133, "mean_absolute_difference_as_percent_of_the_mean_size": 0.8, "mean_absolute_difference_in_changes_between_members_as_percent_of_their_mean_size": 6.9}, "r²SCAN-D4 against ωB97M-V": {"on_each_member's_sign": {"agree": 3, "disagree": 0}, "on_each_pair's_order": {"agree": 3, "disagree": 0}, "mean_difference": 0.02, "mean_absolute_difference_as_percent_of_the_mean_size": 2.0, "mean_absolute_difference_in_changes_between_members_as_percent_of_their_mean_size": 18.1}, "B2GP-PLYP-D3(BJ) against ωB97M-V": {"on_each_member's_sign": {"agree": 3, "disagree": 0}, "on_each_pair's_order": {"agree": 3, "disagree": 0}, "mean_difference": 0.173, "mean_absolute_difference_as_percent_of_the_mean_size": 1.5, "mean_absolute_difference_in_changes_between_members_as_percent_of_their_mean_size": 9.4}, "CCSD(T) against ωB97M-V": {"on_each_member's_sign": {"agree": 3, "disagree": 0}, "on_each_pair's_order": {"agree": 3, "disagree": 0}, "mean_difference": 0.193, "mean_absolute_difference_as_percent_of_the_mean_size": 1.7, "mean_absolute_difference_in_changes_between_members_as_percent_of_their_mean_size": 8.4}}}, {"quantity": "the threshold at 0 K of dissociative attachment, with the electron on what remains, in eV", "methods_and_checks": ["A threshold is the least energy that an electron has to bring for the parts at rest, with no barrier or resonance calculated, and a negative one means that the step gives out energy. Single points in PySCF, in a triple-zeta basis with diffuse functions (quadruple zeta for CCSD(T)), on ωB97X-D3(BJ) structures, with a shared spin–orbit shift and, unless the value is vertical, zero-point energy. A member may never have been made. Each ion has the lowest form that any start reached. Other isomers weren't searched for, and may lie lower. Thresholds of attachment aren't checked against measurements."], "members": [{"member": "e⁻ + MoCp → Mo⁻ + Cp", "ωB97M-V": 1.76, "PBE0-D3(BJ)": 1.86, "r²SCAN-D4": 1.77, "B2GP-PLYP-D3(BJ)": 1.92, "CCSD(T)": 1.66}, {"member": "e⁻ + MoCpCl → MoCl⁻ + Cp", "note": "The quintet of MoCl⁻ lies too close to its septet to be sure of its spin.", "ωB97M-V": 2.71, "PBE0-D3(BJ)": 2.6, "r²SCAN-D4": 2.42, "B2GP-PLYP-D3(BJ)": 3.05, "CCSD(T)": 2.81}, {"member": "e⁻ + MoCpCl2 → MoCl2⁻ + Cp", "ωB97M-V": 1.44, "PBE0-D3(BJ)": 1.36, "r²SCAN-D4": 1.33, "B2GP-PLYP-D3(BJ)": 1.6, "CCSD(T)": 1.5}], "agreement": {"margin": 0.05, "all methods": {"on_each_member's_sign": {"agree": 3, "disagree": 0}, "on_each_pair's_order": {"agree": 3, "disagree": 0}}, "PBE0-D3(BJ) against ωB97M-V": {"on_each_member's_sign": {"agree": 3, "disagree": 0}, "on_each_pair's_order": {"agree": 3, "disagree": 0}, "mean_difference": -0.03, "mean_absolute_difference_as_percent_of_the_mean_size": 4.9, "mean_absolute_difference_in_changes_between_members_as_percent_of_their_mean_size": 16.5}, "r²SCAN-D4 against ωB97M-V": {"on_each_member's_sign": {"agree": 3, "disagree": 0}, "on_each_pair's_order": {"agree": 3, "disagree": 0}, "mean_difference": -0.13, "mean_absolute_difference_as_percent_of_the_mean_size": 6.9, "mean_absolute_difference_in_changes_between_members_as_percent_of_their_mean_size": 23.6}, "B2GP-PLYP-D3(BJ) against ωB97M-V": {"on_each_member's_sign": {"agree": 3, "disagree": 0}, "on_each_pair's_order": {"agree": 3, "disagree": 0}, "mean_difference": 0.22, "mean_absolute_difference_as_percent_of_the_mean_size": 11.2, "mean_absolute_difference_in_changes_between_members_as_percent_of_their_mean_size": 14.2}, "CCSD(T) against ωB97M-V": {"on_each_member's_sign": {"agree": 3, "disagree": 0}, "on_each_pair's_order": {"agree": 3, "disagree": 0}, "mean_difference": 0.02, "mean_absolute_difference_as_percent_of_the_mean_size": 4.4, "mean_absolute_difference_in_changes_between_members_as_percent_of_their_mean_size": 15.7}}}]}